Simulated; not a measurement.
{"formula": "Cs2AlF6", "space_group": "Fm-3m", "property": "orbital make-up of the electronic states", "method": {"name": "r²SCAN, with Löwdin's projections of the states", "program": "our DFT code", "known_error": "In our tests on 61 crystals, our DFT code and VASP agreed within 0.05 eV on a centre and 1 point on a share nine times in ten, but another choice of orbitals often changes a share by 10 to 60% of itself, and typically moves a centre by 0.1 eV, or by 0.3 for an early metal's d and 0.7 for a metal's p."}, "notes": ["Our DFT code projects the states on free atoms' orbitals, made orthogonal by Löwdin's method, and our own script averages over energy, so counts and shares are approximate.", "The remaining notes are on the crystal's structure and ground state.", "By the formula's charges, its anions' p bands have holes, which r²SCAN tends to spread too far. A real crystal would probably trap those, on single anions or between two, and so have a wider gap.", "r²SCAN can choose the wrong magnetic order, or give one to a crystal that really has none."], "caution": "The crystal's structure or ground state is in some doubt; see the notes after the results.", "values": {"filled_shells": null, "shares_of_the_band_edges_percent": null}, "structure": {"cell": {"a": 8.967}, "sites": [["Cs", "8c", 0.25, 0.25, 0.25], ["Al", "4a", 0, 0, 0], ["F", "24e", 0.2004, 0, 0]], "relaxed_in": "r²SCAN", "starting_structure": "a calculated one from the Alexandria database"}, "ground_state": {"method": "r²SCAN", "program": "our DFT code", "energy_above_hull_meV_per_atom": 47, "magnetic_order": "ferromagnetic", "kind_of_order_is_decided_in_this_method": false}, "notes_on_the_results": {"notes": ["A run for this analysis departs from the ground state's: the bands overlap by at least 0.03 eV where they had a gap of 0.12, though this report still divides filled states from empty ones at the valence-band top. So one of the two isn't converged, or they are in different states. For that reason its figures, which follow, don't count as the crystal's values. Filled states per atom, of the shells that this analysis covers, with their centre, and in brackets their mean energies around the 10% and the 90% mark: Cs 5p, 5.9 electrons at −4.12 eV (−4.41 to −2.76); Al 3p, 0.5 electrons at −2.92 eV (−4.29 to −2.17); F 2p, 5.7 electrons at −1.36 eV (−3.17 to −0.32). Energies are from the valence-band top, and states are counted down to −12 eV, or −17 for Cs 5p. A shell may have gaps between its marks, and a little weight in a distant band can pull either one far out.", "A run for this analysis departs from the ground state's: the bands overlap by at least 0.03 eV where they had a gap of 0.12, though this report still divides filled states from empty ones at the valence-band top. So one of the two isn't converged, or they are in different states. For that reason its figures, which follow, don't count as the crystal's values. States within 0.3 eV of the valence-band top: 99% F 2p. The highest filled state itself is 100% F 2p. States within 0.3 eV of the conduction-band bottom: 99% F 2p. The lowest empty state itself is 99% F 2p. The analysis covers only Al 3p and F 2p, so any other shell, such as the s of Cs, counts among the other orbitals, however large its part. The other spin's edge lies 0.33 eV below the top and 8.09 eV above the bottom. The top and the bottom have the same spin.", "The remaining notes are on the crystal's structure and ground state.", "The magnetic order is undecided, since the lowest states are too close to rank with confidence.", "A distortion to a lower symmetry strains the crystal by up to 0.9% and shifts atoms by up to 0.01 Å, which is averaged out in the structure that is given."]}, "run_times": {"this_property": ["Our DFT code, r²SCAN single point with density of states, 2 runs (18 atoms, 10×10×10 k-mesh for the density of states, spin-polarised): 96 s (6×6×6 k-mesh) and 2.0 min (8×8×8 k-mesh) on 16 vCPUs (Intel Xeon)."]}}